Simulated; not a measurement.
{"formula": "Li2EuGeS4", "space_group": "I-42m", "property": "relaxed structure and ground state", "method": {"name": "B3LYP", "program": "our DFT code", "in_general": "The crystal is relaxed with density functional theory in our DFT code, a plane-wave PAW code, using B3LYP, a hybrid functional that was fitted to molecules, with a fifth of exact exchange, with spin. DFT starts from a learned potential's guess (PET-MAD or PET-OMat) where that lies near the starting structure, and from the starting structure too where the guess goes far. A few collinear magnetic orders are tried wherever a moment survives, and the relaxation keeps the starting symmetry unless such an order lowers it. All this is at 0 K, for perfectly ordered crystals, without zero-point energy, spin–orbit coupling, a Hubbard U or long-range dispersion forces. Here r²SCAN relaxes each crystal first and searches its magnetic orders. B3LYP then relaxes it again on a coarser k-mesh, and its energy is corrected to the usual mesh by the change that r²SCAN shows between the two. In HSE06, where we tested it, that leaves an error of about 2 meV per atom in an insulator, and up to 20 in a metal. Where both functionals give a crystal no moments and a gap of over 0.15 eV, and r²SCAN shows that the coarser mesh displaces its structure, that is corrected in the same way.", "caveats": ["With divalent europium a hybrid's gap can depend on the code. In HSE06, on the same structures of 18 such crystals, VASP's gap was 6 to about 75% narrower than that of our DFT code, with a median of 13%. The difference was mostly about 0.2 eV, so it matters most in narrow gaps. Our DFT code is probably nearer to HSE06's own result, since its all-electron and PAW gaps agreed within 3% in three such crystals, though no independent code has confirmed that."]}, "notes": ["Eu's 4f electrons are in the valence. Functionals often place such levels poorly, and we haven't tested B3LYP on them."], "structure": {"cell": {"a": 6.561, "c": 8.091}, "sites": [["Li", "4d", 0, 0.5, 0.25], ["Eu", "2a", 0, 0, 0], ["Ge", "2b", 0, 0, 0.5], ["S", "8i", 0.1966, 0.1966, 0.3405]], "relaxed_in": "B3LYP", "starting_structure": "a measured one from the Crystallography Open Database", "before_relaxation": {"space_group": "I-42m", "cell": {"a": 6.545, "c": 7.696}, "sites": [["Li", "4d", 0, 0.5, 0.25], ["Eu", "2a", 0, 0, 0], ["Ge", "2b", 0, 0, 0.5], ["S", "8i", 0.1964, 0.1964, 0.3364]]}}, "values": {"volume_Å3_per_atom": 21.77, "density_g_per_cm3": 3.5, "formation_energy_eV_per_atom": -1.425, "band_gap_eV": 2.46, "least_direct_gap_eV": 2.51, "magnetic_order": "antiferromagnetic", "net_spin_moment_μB_per_formula_unit": 0.0, "largest_atomic_spin_moment_μB": 6.92}, "measured": ["Measured at an unlisted temperature: a = 6.545 Å and c = 7.696 Å (Aitken et al., Chemistry of Materials, 2001; COD 4000111). The relaxed volume is 5.7% larger. In the measured cell, the relaxed fractional coordinates put every atom within 0.04 Å of its measured place."], "notes_on_the_results": {"notes": ["Relaxed Li₂EuGeS₄: space group I-42m, 8 atoms in the primitive cell, 21.77 Å³ per atom, 3.50 g/cm³", "Neighbours: Li has 4 S at 2.48 Å [LiS₄, with angles of 95 and 146°]. Eu has 8 S (4 at 3.10 and 4 at 3.30 Å) [EuS₈ triangular dodecahedron]. Ge has 4 S at 2.23 Å [GeS₄ tetrahedron]. S has 1 Ge at 2.23 Å, 2 Li at 2.48 Å and 2 Eu at 3.10 and 3.30 Å. The shortest Li–Eu distance is 3.85 Å and Li–Ge 3.85 Å.", "Formation energy: −1.425 eV per atom, from bcc Li (space group Im-3m), distorted bcc Eu (space group Cmme, antiferromagnetic in the lowest state that our search found in B3LYP), Ge (space group Fd-3m) and orthorhombic S₈ (space group Fddd).", "Magnetism: antiferromagnetic, with no net moment. Spins are opposed in all of the Eu–Eu pairs at 6.16 Å and in none at 6.56 Å. The spins form alternating (001) layers, 4.0 Å apart. The pairs that S bridges at over 140° are Eu–S–Eu at 6.16 Å (148°), all opposed. The moments within atomic spheres, whose radii are about 0.4 of each atom's shortest bond and so grow with it, are Eu ±6.92 μB. r²SCAN searched the magnetic orders from four collinear starts, and its best with opposed spins was then relaxed in B3LYP, as were parallel spins. In B3LYP it lies 0.4 meV per Eu below them, which is too little to rank them. In r²SCAN itself, the best order with opposed spins lies 0.5 meV per Eu below parallel spins.", "r²SCAN had relaxed the crystal to 20.55 Å³ per atom.", "Band gap (B3LYP): 2.46 eV, indirect. The least direct gap is 2.51 eV. That is in the zone of the magnetic cell, which is twice as large as the crystal's primitive cell and folds its bands. On this structure r²SCAN's gap is 0.45 eV, and its least direct gap is 0.47 eV."]}, "run_times": {"this_calculation": ["The learned potential PET-OMat, first guess at the structure, which DFT may not use (8 atoms): 9 s on 4 vCPUs (Intel Xeon).", "Our DFT code, r²SCAN single point, 11 runs (spin-polarised): from 10 s (8 atoms, 75 k-points) to 52 s (16 atoms, 108 k-points) on 4 vCPUs (AMD EPYC), summing to 4.3 min.", "Our DFT code, r²SCAN relaxation (8 atoms, 5×5×5 k-mesh, spin-polarised, 6 steps): 22 s on 4 vCPUs (AMD EPYC).", "Our DFT code, B3LYP single point, 3 runs (spin-polarised): from 34 s to 67 s (both of those: 16 atoms, 32 k-points) on 16 vCPUs (Intel Xeon), summing to 2.4 min.", "Our DFT code, PBEsol+U single point, 2 runs (spin-polarised): 4 s (8 atoms, 16 k-points) and 6 s (16 atoms, 8 k-points) on 4 vCPUs (AMD EPYC).", "Our DFT code, B3LYP single point, 2 runs (spin-polarised): 49 s (8 atoms, 4×4×4 k-mesh) and 3.8 min (16 atoms, 32 k-points) on 16 vCPUs (Intel Xeon).", "Our DFT code, B3LYP relaxation, 2 runs (spin-polarised): 2.4 min (8 atoms, 4×4×4 k-mesh, 5 steps) and 2.8 min (16 atoms, 32 k-points, 6 steps) on 16 vCPUs (Intel Xeon).", "Our DFT code, r²SCAN single point with band energies, 2 runs (16 atoms, 108 k-points, spin-polarised): 9 s (bands at 15 k-points) and 18 s (bands at 58 k-points) on 16 vCPUs (AMD EPYC).", "Together these used 3.7 vCPU-hours."]}}